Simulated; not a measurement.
{"formula": "Ba3SrPt3", "space_group": "R-3", "property": "plasma frequency and Fermi velocity", "method": {"name": "r²SCAN", "program": "The DFT code and BoltzTraP2 26.3.1", "known_error": "In our tests on 28 metals, its plasma frequencies missed the measured ones by 13% in the median and were mostly too high, most of all in the magnets Fe and FeSn, at 1.7 and 2.6 times the measured."}, "notes": ["BoltzTraP2 interpolated the bands from 226 irreducible k-points. The sums over the Fermi surface are at 300 K, without spin–orbit coupling. The plasma frequency is Drude's, unscreened. All electrons are taken to have one mean free path λ, which isn't calculated. Correlations that make electrons heavier are left out.", "These are the figures of the magnetic order that is given, and can change much with that order."], "caution": "The crystal's structure or ground state is in some doubt; see the notes after the results.", "values": {"plasma_frequency_eV": 1.78, "rms_fermi_velocity_1e5_m_per_s": 3.1, "resistivity_times_mean_free_path_1e-16_ohm_m2": 51.1, "lowest_plasma_frequency_eV": 1.44, "highest_plasma_frequency_eV": 1.93, "resistivity_times_mean_free_path_along_best_axis_1e-16_ohm_m2": 44.5, "resistivity_times_mean_free_path_along_worst_axis_1e-16_ohm_m2": 73.0, "spin_polarisation_of_current_percent": 15}, "structure": {"cell": {"a": 9.497, "c": 18.313}, "sites": [["Ba", "18f", 0.0204, 0.2823, 0.0988], ["Sr", "6c", 0, 0, 0.3274], ["Pt", "18f", 0.0052, 0.3938, 0.939]], "relaxed_in": "r²SCAN", "starting_structure": "a calculated one from the Alexandria database"}, "ground_state": {"method": "r²SCAN", "program": "dft", "energy_above_hull_meV_per_atom": 43, "magnetic_order": "ferromagnetic", "kind_of_order_is_decided_in_this_method": false}, "notes_on_the_results": {"notes": ["The plasma frequency is 1.93 eV in the ab plane and 1.44 along c, with a root mean square of 1.78.", "The resistivity times λ is 44.5 × 10⁻¹⁶ Ω m² in the ab plane and 73.0 along c, with a harmonic mean of 51.1.", "The mean plasma frequency is 1.35 eV for the majority spin and 1.16 eV for the minority spin, which add in squares. In these sums the two spins have 0.21 and 0.22 states per eV and atom, with root-mean-square velocities of 3.39 and 2.80 × 10⁵ m/s. With one relaxation time, the current's spin polarisation is 15%, in favour of the majority spin.", "The remaining notes are on the crystal's structure and ground state.", "The magnetic order is undecided, since no order with opposed spins was tried. DFT often gives a metal weak moments that the real one lacks, so this one's may not be real."]}, "run_times": {"this_property": ["r²SCAN single point with band energies, 5 runs (14 atoms, 6×6×6 k-mesh, spin-polarised): from 22 s (bands at 30 k-points) to 2.1 min (bands at 320 k-points) on 16 vCPUs, summing to 4.8 min.", "BoltzTraP2, band interpolation and Boltzmann transport, 3 runs (14 atoms, 10 bands): from 3 s (30 irreducible k-points) to 4 s (226 irreducible k-points) on 4 vCPUs (AMD EPYC), summing to 10 s.", "Together these used 78 vCPU-minutes."]}}